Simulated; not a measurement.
{"formula": "Pb5S2I6", "space_group": "C2/m", "property": "electronic permittivity and Born charges", "method": {"name": "HSE06 perturbation theory, with the ions held, on the structure from r²SCAN+rVV10", "program": "dft", "known_error": "In our tests of HSE06 on 19 crystals without moments, the electronic permittivity was typically 2% from the measured one, and at worst 35% too low."}, "notes": ["Those differ slightly, which adds to the error of any difference between the runs, and can by itself fail a check.", "The indices and the reflectance, at normal incidence, hold well below the gap and above the vibrations, and the polarisability is by Clausius and Mossotti's relation. A single permittivity is a mean over directions, and the single index and the reflectance follow from the mean electronic permittivity. The principal indices are listed lowest first, and the birefringence is their spread.", "Tensors have x along a and y in the plane of a and b, and a Born tensor is that of the atom at its site's listed position, with a row for each direction of the field. An element's sites are numbered in the structure's order.", "The structure's stability wasn't tested in HSE06.", "The values leave out spin–orbit coupling.", "The remaining notes are on the crystal's structure and ground state.", "Without spin–orbit coupling, the gap in r²SCAN+rVV10 of a halide of Tl or Pb is typically about 10% too narrow.", "With spin–orbit coupling a gap in r²SCAN+rVV10 is usually too narrow, so it needn't be nearer the real one than the gap without."], "structure": {"cell": {"a": 14.4, "b": 4.451, "c": 14.642, "beta": 98.04}, "sites": [["Pb", "2a", 0, 0, 0], ["Pb", "4i", 0.127, 0, 0.4637], ["Pb", "4i", 0.216, 0, 0.7606], ["S", "4i", 0.281, 0, 0.5951], ["I", "4i", 0.1193, 0, 0.2036], ["I", "4i", 0.3633, 0, 0.0645], ["I", "4i", 0.4268, 0, 0.3557]], "relaxed_in": "r²SCAN+rVV10", "starting_structure": "a measured one from the Crystallography Open Database"}, "values": {"electronic_permittivity": 6.8, "refractive_index": 2.61, "principal_refractive_indices": [2.526, 2.581, 2.712], "birefringence": 0.186, "reflectance_below_the_gap": 0.199, "electronic_polarisability_Å3_per_formula_unit": 73.1, "electronic_permittivity_tensor": [[6.42, 0, 0.1], [0, 7.36, 0], [0.1, 0, 6.62]], "born_charges_e": [{"site": "Pb1", "mean": 4.03, "tensor": [[3.7, 0, 0.89], [0, 4.1, 0], [-0.23, 0, 4.29]]}, {"site": "Pb2", "mean": 3.17, "tensor": [[2.9, 0, 0.33], [0, 3.99, 0], [0.25, 0, 2.62]]}, {"site": "Pb3", "mean": 3.67, "tensor": [[3.22, 0, -0.56], [0, 3.93, 0], [0.1, 0, 3.87]]}, {"site": "S", "mean": -2.82, "tensor": [[-2.54, 0, 0.42], [0, -2.86, 0], [0.37, 0, -3.06]]}, {"site": "I1", "mean": -1.97, "tensor": [[-1.88, 0, -1.0], [0, -1.77, 0], [-1.22, 0, -2.25]]}, {"site": "I2", "mean": -2.03, "tensor": [[-1.86, 0, 0.92], [0, -2.62, 0], [1.18, 0, -1.61]]}, {"site": "I3", "mean": -2.04, "tensor": [[-1.69, 0, -0.55], [0, -2.71, 0], [-0.55, 0, -1.72]]}]}, "ground_state": {"method": "r²SCAN+rVV10", "program": "dft", "energy_above_hull_meV_per_atom": 0, "magnetic_order": "none"}, "notes_on_the_results": {"notes": ["The field's first k-mesh was too coarse, so HSE06's response is from a finer one."]}, "run_times": {"this_property": ["HSE06 single point (13 atoms, 15 k-points): 26 s on 16 vCPUs (AMD EPYC).", "HSE06 DFPT permittivity and Born charges with their ground state (13 atoms, 15 k-points): 14 min on 32 vCPUs (AMD EPYC).", "r²SCAN DFPT permittivity and Born charges with their ground state (13 atoms, 15 k-points): 80 s on 16 vCPUs (AMD EPYC).", "r²SCAN DFPT permittivity and Born charges with their ground state (13 atoms, 40 k-points, further k-points of its own for the field's response): 62 s on 16 vCPUs (Intel Xeon).", "HSE06 DFPT permittivity and Born charges with their ground state (13 atoms, 40 k-points, further k-points of its own for the field's response): 3.9 min on 32 vCPUs (AMD EPYC).", "Together these used 10 vCPU-hours."]}}